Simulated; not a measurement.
{"formula": "Sn2TeSe6", "space_group": "C2/m", "property": "point defect", "of": {"defect": "N on Se's site", "site": ["Se", "4i", 0.1725, 0, 0.0898]}, "method": {"name": "HSE06 supercell at one k-point, with the atoms held where r²SCAN+rVV10 left them after a search in PBEsol, and corrected for its size", "program": "VASP 6.6.1, with our DFT code for the band gap and the permittivities, our DFT code for the step to the valence-band top, and pydefect 0.10.1 for the correction", "known_error": "Only two deep acceptors' levels were checked, which were 0.06 and 0.13 eV deeper than measured. Any check of this hybrid's levels against measurement, here or in the notes, used r²SCAN's step from the supercell's highest filled level to the valence-band top. None was repeated with the hybrid's own step, which is used here. That step is calculated in our DFT code, and is taken to be the same in VASP."}, "notes": ["Charges from +3 to −1 were calculated, in a supercell of 54 atoms whose images lie 11.6 Å apart. There, at one mean-value k-point, away from Γ, VASP relaxed 18 defect structures with PBEsol, and then, with r²SCAN+rVV10, the best at each charge that the defect held. A relaxation stops, often at its first step in the second functional, once it is predicted to gain under 4 meV more in the first or 8 meV in the second, and that gain is counted. One that runs out of steps may have up to 50 meV left. The size correction (after Kumagai and Oba) uses a static permittivity of 9 to 66 by axis. Of three sites it is on the one that is lowest at a charge of −1, by 0.05 and 0.10 eV in PBEsol. Its other charges were started only there, and on another site its levels may differ.", "Only the nearest neighbours are listed, so longer bonds may be left out."], "caution": "Some of these results are doubtful; see the notes after them.", "structure": {"cell": {"a": 16.674, "b": 3.864, "c": 7.734, "beta": 103.06}, "sites": [["Sn", "4i", 0.3327, 0, 0.6649], ["Te", "2a", 0, 0, 0], ["Se", "4i", 0.1725, 0, 0.0898], ["Se", "4i", 0.166, 0, 0.5824], ["Se", "4i", 0.5002, 0, 0.7376]], "relaxed_in": "r²SCAN+rVV10", "starting_structure": "a calculated one from the Alexandria database"}, "values": {"host_band_gap_eV": 0.59, "stable_charges": [3, -1], "further_charges_may_be_stable": true, "transition_levels": [{"charges": "+3/-1", "above_valence_band_eV": null, "below_conduction_band_eV": null}]}, "ground_state": {"method": "r²SCAN+rVV10", "program": "our DFT code", "energy_above_hull_meV_per_atom": 8, "magnetic_order": "none"}, "notes_on_the_results": {"notes": ["VASP then ran HSE06 on four of the defect's structures and on the perfect cell, with the atoms held. Those are the states that were stable in r²SCAN or might become so, and the hybrid hasn't tested any other charge. The valence-band top is the perfect cell's highest level, moved by HSE06's own step from its k-point to the true top, and the gap of 0.6 eV is HSE06's by our DFT code. These values leave out spin–orbit coupling, which hardly changes the ground state's gap. The step from the perfect cell's highest filled level to the valence-band top is 0.41 eV, by two HSE06 runs in our DFT code on r²SCAN+rVV10's structures: the perfect supercell at its one k-point, and the crystal's own cell on a k-mesh. Having only one k-point shifts that level, usually downwards through the exact exchange, and counting the step from it cancels that error.", "As the Fermi level rises through the gap, the defect's charge goes from +3 to −1.", "At a charge of −1, it has 1 Te at 2.06 Å and 2 Sn at 2.18 Å, where Se had 2 Sn at 2.72 Å and 1 Te at 2.80 Å, and lies 0.9 Å off the site. At a charge of +3, it has 1 Se at 1.80 Å, 2 Sn at 2.24 to 2.31 Å and 1 Te at 2.73 Å, where Se had 2 Sn at 2.72 Å and 1 Te at 2.80 Å, and lies 0.7 Å off the site, and one Se atom has moved 2.6 Å towards the defect's site, and two Se have formed a bond of 2.50 Å.", "At a charge of +2, HSE06 leaves a force of 0.8 eV/Å, net of any in the perfect cell, on an atom of a localised state that misses being stable by 0.45 eV, so that state might gain up to some tenths of an eV by relaxing.", "Where this defect's charge is +3, an atom has left its site, or a carrier lies some way off, so the defect has no clear centre. The size correction's point charge is then put at whichever of several places, among the defect's parts, makes the correction largest. One point charge describes so extended a defect only roughly, so that energy and its levels are less sure.", "That near the valence-band top, and at so high a charge, (+3/−1) may not lie in the gap at all, given the error of the correction for the cell's size.", "A charge of 0 came out stable in r²SCAN, and here its energy is only an estimate, so the level that skips it may be false.", "At one or more charges, the potentials at the distant atoms, on which the correction for the supercell's size is aligned, disagree among themselves. So that correction is unusually uncertain there, and the values that it's likeliest to spoil aren't given.", "With two or more holes, this defect may have a lower structure than the search found, since the atoms around it can then bond or move in more ways than were tried. So the values that this is likeliest to change aren't given, and the others are for the structures that were found.", "The remaining notes are on the crystal's structure and ground state.", "In r²SCAN+rVV10, a gap as narrow as this crystal's is often half the real one, or less."]}, "run_times": {"this_property": ["Our DFT code, r²SCAN single point, 2 runs (9 atoms): 8 s (36 k-points) and 15 s (160 k-points) on 4 vCPUs (AMD EPYC).", "Our DFT code, r²SCAN single point with band energies (9 atoms, 96 k-points, bands at 170 k-points): 19 s on 16 vCPUs (AMD EPYC).", "Our DFT code, r²SCAN single point with band energies (9 atoms, 96 k-points, bands at 53 k-points): 19 s on 4 vCPUs (AMD EPYC).", "Our DFT code, HSE06 single point with band energies (9 atoms, 80 k-points, bands at 6 k-points): 4.0 min on 16 vCPUs (Intel Xeon).", "Our DFT code, r²SCAN single point with band energies (9 atoms, 96 k-points, bands at 4 k-points): 20 s on 4 vCPUs (Intel Xeon).", "Our DFT code, r²SCAN DFPT Γ-point phonons, permittivity and Born charges with their ground state (9 atoms, 96 k-points, 288-point k-mesh for the density and further k-points of its own for the field's response): 4.3 min on 16 vCPUs (Intel Xeon).", "pydefect, finite-size charge corrections, 25 runs: 2 to 4 s each on 4 vCPUs, summing to 58 s.", "Our DFT code, HSE06 single point of the perfect supercell for the step to the valence-band top (54 atoms, 1 k-point): 28 s on 16 vCPUs (Intel Xeon).", "Our DFT code, HSE06 single point with band edges for the step to the valence-band top (9 atoms, 84 k-points): 11 s on 16 vCPUs (Intel Xeon).", "Its runs, timed or not, include those on the perfect crystal, and the semilocal search for the defect's structures."]}}